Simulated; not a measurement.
{"formula": "CaYAsSe", "space_group": "R3m", "property": "Pockels effect", "method": {"name": "r²SCAN perturbation theory for χ⁽²⁾, the Raman tensors and the Born charges, and r²SCAN+rVV10 finite displacements for the vibrations at Γ, in a clamped cell at 0 K and at low optical frequency", "program": "The DFT code, with our own scripts for combining those by Veithen, Gonze and Ghosez's formula", "known_error": "In our tests on three crystals whose gaps in r²SCAN are under 1.5 eV, CdSe's r was 0.9 times the measured one, GaAs's 1.4 times, and CuCl's had the wrong sign."}, "notes": ["r is in Voigt's notation, with x along a and z along c. Symmetry gives the entries that aren't listed, and all change sign in the inverted crystal.", "Each largest value is over all polarisations of the light and directions of the field. The field's sense, which isn't given, is the one that makes r positive, and its parts' signs follow that.", "A field E changes the refractive index n by −n³rE/2."], "caution": "The crystal's structure or ground state is in some doubt; see the notes after the results.", "values": {"largest_r_pm_per_V": 1.83, "largest_n3r_pm_per_V": 46.4, "largest_n3r_over_the_permittivity_along_the_field_pm_per_V": 2.86, "of_the_largest_r": {"light_polarised": "at θ = 81° from z and φ = −30° from x", "field": "at θ = 47° from z and φ = −30° from x", "electrons_part_pm_per_V": 0.49, "ions_part_pm_per_V": 1.34, "clamped_permittivity_along_the_field": 16.8, "vibrations_that_give_most": [{"frequency_cm-1": 195, "part_pm_per_V": 1.02, "kinetic_energy": "69% on As and 19% on Y"}, {"frequency_cm-1": 165, "part_pm_per_V": 0.62, "kinetic_energy": "71% on Se and 16% on Y"}, {"frequency_cm-1": 237, "part_pm_per_V": -0.48, "kinetic_energy": "67% on Ca and 33% on Y"}]}, "of_the_largest_n3r_over_the_permittivity": {"light_polarised": "at θ = 84° from z and φ = −30° from x", "field": "at θ = 33° from z and φ = −30° from x", "refractive_index": 2.942, "r_pm_per_V": 1.78, "electrons_part_pm_per_V": 0.26, "ions_part_pm_per_V": 1.52, "clamped_permittivity_along_the_field": 15.8, "vibrations_that_give_most": [{"frequency_cm-1": 195, "part_pm_per_V": 1.25, "kinetic_energy": "69% on As and 19% on Y"}, {"frequency_cm-1": 165, "part_pm_per_V": 0.77, "kinetic_energy": "71% on Se and 16% on Y"}]}, "r_pm_per_V": {"r22": -1.28, "r13": -1.26, "r33": -0.91, "r51": -0.26}, "electrons_parts_pm_per_V": {"r22": -1.27, "r13": 0.45, "r33": -0.09, "r51": 0.52}, "ions_parts_pm_per_V": {"r22": -0.01, "r13": -1.71, "r33": -0.82, "r51": -0.79}, "refractive_indices_for_light_polarised": {"across c": 2.944, "along c": 2.738}}, "structure": {"cell": {"a": 4.145, "c": 20.466}, "sites": [["Ca", "3a", 0, 0, 0], ["Y", "3a", 0, 0, 0.4921], ["As", "3a", 0, 0, 0.7506], ["Se", "3a", 0, 0, 0.2446]], "relaxed_in": "r²SCAN+rVV10", "starting_structure": "a calculated one from the Alexandria database"}, "ground_state": {"method": "r²SCAN+rVV10", "program": "dft", "energy_above_hull_meV_per_atom": 79, "magnetic_order": "none"}, "notes_on_the_results": {"notes": ["The electrons' response keeps r²SCAN's own gap, which is about 0.8 eV on its k-mesh, though a mesh can miss the band edges. The cell is clamped, as above its acoustic resonances, so the part that a piezoelectric strain adds is left out.", "The product n³r is largest for about the same light and field as r.", "The remaining notes are on the crystal's structure and ground state.", "At its size, the gap in r²SCAN+rVV10 is typically 20 to 40% too narrow, by our tests, and can be under half the real one."]}, "run_times": {"this_property": ["r²SCAN DFPT Raman tensors and χ⁽²⁾ with their ground state (4 atoms, 6×6×6 k-mesh, 10×10×10 k-mesh for the density and further k-points of its own for the field's response): 2.0 min on 16 vCPUs (Intel Xeon).", "r²SCAN+rVV10 finite-difference Γ-point phonons with their ground state (4 atoms, 196 k-points): 19 s on 16 vCPUs (Intel Xeon).", "r²SCAN DFPT permittivity and Born charges with their ground state (4 atoms, 196 k-points, further k-points of its own for the field's response): 60 s on 4 vCPUs (Intel Xeon).", "Together these used 41 vCPU-minutes."]}}